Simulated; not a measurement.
{"formula": "Ba12PdPt5", "space_group": "C2/m", "property": "plasma frequency and Fermi velocity", "method": {"name": "r²SCAN+rVV10", "program": "The DFT code and BoltzTraP2 26.3.1", "known_error": "In our tests on 28 metals, its plasma frequencies missed the measured ones by 13% in the median and were mostly too high, most of all in the magnets Fe and FeSn, at 1.7 and 2.6 times the measured."}, "notes": ["BoltzTraP2 interpolated the bands from 1668 irreducible k-points. The sums over the Fermi surface are at 300 K, without spin–orbit coupling. The plasma frequency is Drude's, unscreened. All electrons are taken to have one mean free path λ, which isn't calculated. Correlations that make electrons heavier are left out."], "values": {"plasma_frequency_eV": 2.31, "rms_fermi_velocity_1e5_m_per_s": 4.43, "resistivity_times_mean_free_path_1e-16_ohm_m2": 41.9, "lowest_plasma_frequency_eV": 2.28, "highest_plasma_frequency_eV": 2.34, "resistivity_times_mean_free_path_along_best_axis_1e-16_ohm_m2": 39.1, "resistivity_times_mean_free_path_along_worst_axis_1e-16_ohm_m2": 43.8}, "structure": {"cell": {"a": 7.877, "b": 13.639, "c": 15.149, "beta": 99.94}, "sites": [["Ba", "4i", 0.1292, 0, 0.3873], ["Ba", "4i", 0.2993, 0, 0.8866], ["Ba", "8j", 0.1295, 0.3334, 0.388], ["Ba", "8j", 0.2062, 0.1685, 0.1133], ["Pd", "2a", 0, 0, 0], ["Pt", "2d", 0, 0.5, 0.5], ["Pt", "4g", 0, 0.3333, 0], ["Pt", "4h", 0, 0.1665, 0.5]], "relaxed_in": "r²SCAN+rVV10", "starting_structure": "a calculated one from the Alexandria database"}, "ground_state": {"method": "r²SCAN+rVV10", "program": "dft", "energy_above_hull_meV_per_atom": 1, "magnetic_order": "none"}, "notes_on_the_results": {"notes": ["The plasma frequency is 2.34 eV at 7° from c, 2.30 at 7° from the normal to the bc plane and 2.28 along b, with a root mean square of 2.31. On their own k-mesh, these sums have 0.46 states per eV and atom at the Fermi level.", "The resistivity times λ is 39.1 × 10⁻¹⁶ Ω m² at 4° from c, 43.0 at 4° from the normal to the bc plane and 43.8 along b, with a harmonic mean of 41.9."]}, "run_times": {"this_property": ["r²SCAN+rVV10 single point with band energies, 10 runs (18 atoms, 60 k-points): from 26 s (bands at 34 k-points) to 4.5 min (bands at 834 k-points) on 16 vCPUs (AMD EPYC), summing to 21 min.", "BoltzTraP2, band interpolation and Boltzmann transport, 5 runs (18 atoms): from 3 s (9 bands, 34 irreducible k-points) to 15 s (10 bands, 1,668 irreducible k-points) on 4 vCPUs (AMD EPYC), summing to 29 s.", "Together these used 5.6 vCPU-hours."]}}